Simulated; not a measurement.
{"formula": "TiV15O24", "space_group": "P1", "property": "surface energy and work function", "of": {"face": "(0 1 0)", "terminations": ["half a plane of O, with half a plane of V at 0.37 Å, half a plane of O at 0.76 Å, 2 O at 1.27 Å and TiV at 1.63 Å beneath it as cut", "half a plane of O, with half a plane of V at 0.39 Å, half a plane of O at 0.77 Å, 2 V at 1.15 Å, 2 O at 1.55 Å, 2 O at 2.04 Å, 2 V at 2.44 Å, 2 O at 2.83 Å, 2 V at 3.22 Å, 2 O at 3.59 Å, 2 O at 4.12 Å, 2 V at 4.46 Å, 2 O at 4.87 Å and 2 V at 5.25 Å beneath it as cut"]}, "method": {"name": "r²SCAN on a slab", "program": "dft", "known_error": "In our r²SCAN tests on four faces of Fe and Ni, work functions were 0.25 to 1.0 eV too low, and Fe's mean surface energy matched measurement; other magnets' are untested."}, "notes": ["The slab was started in the crystal's magnetic order, and no other was tried at the face.", "The surface stress is rough: in our test on one face of a metal, it went from 0.8 to 1.9 N/m with the mesh and the thickness.", "The moments are sizes, for each element's outermost atoms, however deep those lie. Each is within a sphere whose radius is about 0.4 of its atom's shortest bond, so a change in that bond at the face changes the value by that alone.", "The cut isn't flat, but goes round some atoms.", "The cut breaks 22.7 V–O (1.95 to 2.07 Å) and 2.1 Ti–O (2.09 Å) bonds per nm², for the two new faces together.", "The slab's two sides differ, so its energy and stress are their means, and any pair of numbers is in the order of the terminations.", "In r²SCAN+U (U = 1.4 eV on Ti and 1 eV on V) the crystal has a gap of 0.30 eV. Here it's relaxed and cut without the U, which our slabs keep only for closed shells, or for magnets with a clear gap. The slab's d or f electrons may still have settled in other orbitals than the crystal's, which isn't checked directly.", "The slab's atoms weren't shaken in DFT, so any distortion that orders the orbitals at the face may have been missed. In our tests with a U on six faces whose ions have a choice of orbitals, shaking lowered two surface energies, by 12 and 23%.", "The slab is bare and stoichiometric. A learned potential (PET-OMat) chose its cut and starting positions, from which r²SCAN relaxed it, with its middle held. A reconstruction may have been missed, and no other thickness was tried.", "The remaining notes are on the crystal's structure and ground state.", "Without a U, r²SCAN can turn an insulating oxide or halide with moments into a metal.", "r²SCAN can give a metal moments that are too large, or that the real one lacks, and can choose the wrong order.", "r²SCAN's large moments on V made several metals' volumes over 5% too large in our tests."], "caution": "The crystal's structure or ground state is in some doubt; see the notes after the results.", "structure": {"cell": {"a": 5.504, "b": 8.897, "c": 8.874, "alpha": 67.69, "beta": 83.47, "gamma": 83.57}, "sites": [["Ti", "1a", 0.0016, 0.0033, 0.0045], ["V", "1a", 0.0126, 0.5038, 0.51], ["V", "1a", 0.0118, 0.2556, 0.2566], ["V", "1a", 0.0163, 0.7574, 0.7547], ["V", "1a", 0.396, 0.1033, 0.0988], ["V", "1a", 0.4048, 0.8504, 0.8486], ["V", "1a", 0.397, 0.3501, 0.3539], ["V", "1a", 0.3942, 0.6011, 0.6023], ["V", "1a", 0.5098, 0.2562, 0.756], ["V", "1a", 0.5167, 0.5046, 0.0054], ["V", "1a", 0.5154, 0.7538, 0.2557], ["V", "1a", 0.5143, 0.0058, 0.5048], ["V", "1a", 0.8986, 0.5962, 0.1071], ["V", "1a", 0.9003, 0.1016, 0.5972], ["V", "1a", 0.8928, 0.3564, 0.8505], ["V", "1a", 0.8986, 0.8491, 0.3535], ["O", "1a", 0.0504, 0.8053, 0.9619], ["O", "1a", 0.0424, 0.2054, 0.053], ["O", "1a", 0.0489, 0.3014, 0.4604], ["O", "1a", 0.0547, 0.7099, 0.5559], ["O", "1a", 0.2025, 0.3939, 0.7128], ["O", "1a", 0.2059, 0.4577, 0.149], ["O", "1a", 0.2135, 0.9616, 0.6453], ["O", "1a", 0.2069, 0.8961, 0.2085], ["O", "1a", 0.3618, 0.0515, 0.8957], ["O", "1a", 0.3575, 0.5498, 0.3977], ["O", "1a", 0.3615, 0.6485, 0.804], ["O", "1a", 0.3606, 0.1482, 0.3008], ["O", "1a", 0.5457, 0.3045, 0.9618], ["O", "1a", 0.5476, 0.2093, 0.5519], ["O", "1a", 0.5515, 0.8024, 0.46], ["O", "1a", 0.5552, 0.7055, 0.0545], ["O", "1a", 0.7078, 0.3951, 0.2136], ["O", "1a", 0.7019, 0.461, 0.6458], ["O", "1a", 0.7138, 0.8976, 0.7089], ["O", "1a", 0.7128, 0.9581, 0.1434], ["O", "1a", 0.8616, 0.6462, 0.3087], ["O", "1a", 0.8653, 0.0521, 0.3947], ["O", "1a", 0.8625, 0.5532, 0.8986], ["O", "1a", 0.8614, 0.1449, 0.8056]], "relaxed_in": "r²SCAN", "starting_structure": "a calculated one from the Materials Project", "slab": {"atoms": 80, "thickness_A": 16.4, "surface_cell": {"a": 5.5, "b": 8.87, "gamma": 96.5}}}, "values": {"mean_surface_energy_J_per_m2": 1.85, "work_function_eV": [4.4, 3.91], "mean_tensile_surface_stress_averaged_over_directions_N_per_m": -0.7, "outer_atoms_move_out_from_slab_middle_A": [{"O": -0.1}, {"O": 0.06}], "moment_within_spheres_of_topmost_atoms_μB": [{"V": 0.7}, {"V": 1.05}], "their_moment_within_spheres_in_the_crystal_μB": [{"V": 1.48}, {"V": 1.45}]}, "ground_state": {"method": "r²SCAN", "program": "dft", "energy_above_hull_meV_per_atom": 0, "magnetic_order": "ferrimagnetic", "kind_of_order_is_decided_in_this_method": false}, "notes_on_the_results": {"notes": ["Another cut of this face gives 1.84 J/m², as the mean of its two sides.", "The remaining notes are on the crystal's structure and ground state.", "The magnetic order is undecided, since the lowest states are too close to rank with confidence."]}, "run_times": {"this_property": ["The learned potential PET-OMat, first guess at the structure, which DFT may not use (40 atoms): 12 s on 4 vCPUs (AMD EPYC).", "The learned potential PET-OMat, screening and relaxations of candidate slabs, 5 runs: from 10 s (at most 96 atoms) to 5.8 min (at most 159 atoms, 10 faces) on 16 vCPUs, summing to 12 min.", "r²SCAN relaxation in a fixed cell, 5 runs (spin-polarised, cell with vacuum): from 10 min (80 atoms, 28 k-points, 8 steps) to 26 min (80 atoms, 35 k-points, 19 steps) on 16 vCPUs (AMD EPYC), summing to 88 min.", "r²SCAN single point, 8 runs (spin-polarised): from 6.3 min (40 atoms, 540 k-points) to 16 min (120 atoms, 30 k-points, cell with vacuum) on 16 vCPUs (AMD EPYC), summing to 75 min.", "Together these used 47 vCPU-hours.", "These runs were for 5 cuts of its faces together."]}}